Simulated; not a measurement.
{"property": "hyperfine couplings of a paramagnetic defect, as ESR and ENDOR would see them", "host": "rock-salt MgO", "formula": "MgO", "defect": "a vacancy of O", "symbol": "v_O", "charge": 1, "spin_S": "1/2", "method": "Every coupling is calculated by DFT, and not measured, in the plane-wave PAW program VASP 6.6.1 (a patched build), with the tensors as in Szász, Hornos, Marsman and Gali (Phys. Rev. B 88, 075202). Each is under its method's name: the screened hybrid HSE06; DD-PBE0, an unscreened hybrid with a share of 1/ε∞ = 0.333 of exact exchange (with ε∞ from r²SCAN in our DFT code); the meta-GGA r²SCAN; or the GGA PBEsol. With less exact exchange a trapped carrier tends to spread further. The cell has 160 sites, on r²SCAN's lattice from our DFT code, with the Γ point alone, a cutoff of 405 eV and the PAW files Mg_pv and O. The starting structure and the spin came from an earlier search over sites, shapes and spins, in r²SCAN and HSE06 in our DFT code. HSE06 relaxed it at that spin, aiming at forces under 0.05 eV/Å. Each method was then made self-consistent at that one structure and spin, from HSE06's orbitals. The contact term includes VASP's perturbative term for the core's polarisation at O, which VASP finds with a GGA's potential in every method. It leaves out the frozen core's polarisation at Mg. The calculation is scalar-relativistic, with no spin–orbit coupling, and so has no g shift and no orbital term. It has no vibrations either. Nuclear spins, moments and abundances are from EasySpin's table, after Stone (IAEA INDC(NDS)-0658 and 0650).", "lab_check": "For nuclei other than transition-metal guests' own, the method passed its check against 73 measured couplings of 45 centres: HSE06's median error in a coupling's size was 7%, with 65 within 30%. DD-PBE0's was 7%, r²SCAN's 10% and PBEsol's 19%. HSE06's median error in 16 measured quadrupole couplings' sizes was 8%, and 58 of 71 centres had the point group of their source's model. Signs weren't checked, and many of the measured values were read from abstracts or from others' tables. Another 8 measured centres have no finished calculation.", "known_error": "In tests in HSE06 on a few centres, the largest coupling of the atom with the most spin changed by up to 7% in a cell twice as large (5 centres, in SiC, AlN, Si₃N₄ and HfO₂), by up to 3% with a higher cutoff and finer grids (9 centres), and by under 1% when relaxed further (10). In the first two of those tests, weaker couplings changed by up to 11% and 6%. All of those were at the Γ point. For five more centres in smaller cells of InGaZnO₄, In₂O₃ and ZnO, three of them at a mean-value point, the higher cutoff and finer grids changed none by over 4%. In narrower gaps the spin reaches further, and the errors are larger: for Se⁺ in Si, in PBEsol, 512 sites on a mesh changed the nearest Si's coupling by about 20%, and a weaker one by over a factor of two. Each PAW file was tested on a few small radicals or free ions, against all-electron X2C in PySCF in the same functional, with the coupling's operator by our own code. Each isotope below has VASP's error in a for the worst test with s-like spin, and for the worst with pure p or d spin, whose a comes from polarisation alone, where there was such a test. Those errors are percentages of the all-electron HSE06 value, and a positive one lies on the side away from zero. With p or d spin, much of r²SCAN's and PBEsol's difference from HSE06 in a is this error in the core's treatment, so b and the atoms' spins compare the functionals more fairly. The field gradients weren't tested in that way. Quadrupole couplings of B, Zn, Ga, Ge and In may be somewhat off. Searching 61 defects again, with three times the random moves, found a lower state at 7 of their 183 stable charges (4%).", "definitions": "Couplings are for H = S·A·I, with the state's whole spin S, and include the sign of the isotope's magnetic moment. The isotropic part a is the contact term. The axial part b is half of the dipolar principal value of largest size, so an axial tensor has a + 2b along its axis and a − b across it. At g = 2, 28.0 MHz splits a line by 1 mT. Vzz is the electric field gradient's principal value of largest size, and η is |Vxx − Vyy|/|Vzz|. In the methods other than HSE06, b and Vzz are from the principal values whose axes lie nearest to HSE06's. An atom's spin is the net spin, in electrons, of all the space that is nearer to it than to any other atom, so a vacancy's is shared among its neighbours. The parts by angular momentum are those within its PAW sphere, which misses much of a diffuse orbital and can take in some of a neighbour's. Places are in Å from the defect's middle. They and the axes are in the Cartesian frame of the primitive cell below. A small v is a vacancy.", "structure_in_HSE06": {"in_words": "A 6-fold site of O is empty.", "atoms_as_element_x_y_z_spin": ["Mg -2.21 0.00 0.00 0.12", "Mg 0.00 0.00 -2.21 0.12", "Mg 2.21 0.00 0.00 0.12", "Mg 0.00 0.00 2.21 0.12", "Mg 0.00 -2.21 0.00 0.12", "Mg 0.00 2.21 0.00 0.12", "O 2.08 0.00 -2.08 0.02", "O 2.08 0.00 2.08 0.02", "O -2.08 0.00 2.08 0.02", "O -2.08 0.00 -2.08 0.02", "O -2.08 2.08 0.00 0.02", "O 2.08 -2.08 0.00 0.02", "O 0.00 2.08 2.08 0.02", "O 2.08 2.08 0.00 0.02", "O 0.00 2.08 -2.08 0.02", "O -2.08 -2.08 0.00 0.02"]}, "spin_on_all_atoms_by_element": {"HSE06": {"Mg": 0.76, "O": 0.24}, "DD-PBE0": {"Mg": 0.77, "O": 0.24}, "r²SCAN": {"Mg": 0.74, "O": 0.26}, "PBEsol": {"Mg": 0.74, "O": 0.26}}, "isotopes": {"¹⁷O": {"I": "5/2", "γ/2π_MHz/T": -5.774, "Q_barn": -0.0256, "natural_abundance_percent": 0.038, "tests_on_radicals": {"with s-like spin": {"all_electron_a_in_HSE06_MHz": -275, "VASP's_error_percent": {"HSE06": 3, "r²SCAN": 15, "PBEsol": 6}}, "with pure p spin": {"all_electron_a_in_HSE06_MHz": -58.8, "VASP's_error_percent": {"HSE06": 5, "r²SCAN": 69, "PBEsol": 19}}, "VASP's_error_in_b_in_HSE06_percent": 2}}, "²⁵Mg": {"I": "5/2", "γ/2π_MHz/T": -2.608, "Q_barn": 0.199, "natural_abundance_percent": 10.0, "tests_on_radicals": {"with s-like spin": {"all_electron_a_in_HSE06_MHz": -177, "VASP's_error_percent": {"HSE06": 0, "r²SCAN": -6, "PBEsol": 0}}, "VASP's_error_in_b_in_HSE06_percent": 1}}}, "about_the_shells": "No symmetry was imposed on the runs. The approximate point group has those of the crystal's operations that keep the nearby atoms within 0.07 Å (0.2 Å in a flexible network, if its bonds match), and the main spins and their couplings within 15%, in HSE06 or on a mesh if one was run. Spins and tensors are averaged over it, since the supercell and its k-point often have less symmetry than the defect. Where they split like nuclei by more than that, the group found is too low. A shell is the nuclei of one element that lie about as far from the defect's middle and whose principal values match within about 5% of the largest, by symmetry or by chance. Its values are their mean, and its place, neighbours and axis are those of one of them. Only the defect's own atoms, those with the most spin and the most strongly coupled are given, and none that lies nearly as close to the defect's image in the next cell. The values are for one frozen structure, whose spin can be gathered on fewer atoms than ESR finds. A real centre that hops or tunnels between like distortions shows their average, and one on another of the host's sites may differ.", "approximate_point_group": "Oh", "shells": [{"nucleus": "¹⁷O", "count": 12, "place_Å": "2.08 0.00 -2.08", "from_the_nearest_atom_with_the_most_spin_Å": 2.08, "neighbours": "6 Mg at 2.08 to 2.14 Å", "spin_on_each_atom": {"HSE06": 0.019, "DD-PBE0": 0.019, "r²SCAN": 0.02, "PBEsol": 0.019}, "spin_in_its_sphere_in_HSE06": {"s": 0.002, "p": 0.013}, "isotropic_a_MHz": {"HSE06": -13.9, "DD-PBE0": -14.0, "r²SCAN": -14.6, "PBEsol": -14.0}, "core's_part_of_a_in_HSE06_MHz": 2.07, "axial_b_MHz": {"HSE06": -2.9, "DD-PBE0": -2.92, "r²SCAN": -3.26, "PBEsol": -2.78}, "principal_values_in_HSE06_MHz": [-19.7, -11.0, -11.0], "axis_of_b_in_HSE06": "0.71 0.00 -0.71", "quadrupole_coupling_eQVzz/h_MHz": {"HSE06": -0.57, "DD-PBE0": -0.56, "r²SCAN": -0.6, "PBEsol": -0.57}, "η_in_HSE06": 0.8}, {"nucleus": "²⁵Mg", "count": 6, "role": "the one with the most spin in HSE06", "place_Å": "-2.21 0.00 0.00", "neighbours": "5 O at 2.01 to 2.09 Å", "spin_on_each_atom": {"HSE06": 0.124, "DD-PBE0": 0.125, "r²SCAN": 0.121, "PBEsol": 0.119}, "spin_in_its_sphere_in_HSE06": {"s": 0.004, "p": 0.006, "d": 0.003}, "isotropic_a_MHz": {"HSE06": -10.3, "DD-PBE0": -10.1, "r²SCAN": -9.69, "PBEsol": -11.6}, "axial_b_MHz": {"HSE06": -1.35, "DD-PBE0": -1.36, "r²SCAN": -1.4, "PBEsol": -1.27}, "principal_values_in_HSE06_MHz": [-13.0, -8.91, -8.91], "axis_of_b_in_HSE06": "1.00 0.00 0.00", "quadrupole_coupling_eQVzz/h_MHz": {"HSE06": 5.94, "DD-PBE0": 5.94, "r²SCAN": 5.54, "PBEsol": 5.62}, "η_in_HSE06": 0.0}, {"nucleus": "¹⁷O", "count": 12, "place_Å": "-4.20 -4.20 0.00", "from_the_nearest_atom_with_the_most_spin_Å": 4.65, "neighbours": "6 Mg at 2.09 to 2.11 Å", "spin_on_each_atom": {"HSE06": 0.001, "DD-PBE0": 0.001, "r²SCAN": 0.001, "PBEsol": 0.001}, "isotropic_a_MHz": {"HSE06": -1.09, "DD-PBE0": -0.97, "r²SCAN": -1.21, "PBEsol": -1.77}, "core's_part_of_a_in_HSE06_MHz": 0.04, "axial_b_MHz": {"HSE06": -0.12, "DD-PBE0": -0.12, "r²SCAN": -0.15, "PBEsol": -0.14}, "principal_values_in_HSE06_MHz": [-1.34, -0.97, -0.95], "axis_of_b_in_HSE06": "0.71 0.71 0.00", "quadrupole_coupling_eQVzz/h_MHz": {"HSE06": -0.06, "DD-PBE0": -0.06, "r²SCAN": -0.07, "PBEsol": -0.07}}, {"nucleus": "¹⁷O", "count": 24, "place_Å": "-2.10 2.10 -4.20", "from_the_nearest_atom_with_the_most_spin_Å": 3.57, "neighbours": "6 Mg at 2.10 to 2.11 Å", "spin_on_each_atom": {"HSE06": 0.0, "DD-PBE0": 0.0, "r²SCAN": 0.0, "PBEsol": 0.0}, "isotropic_a_MHz": {"HSE06": -0.77, "DD-PBE0": -0.66, "r²SCAN": -0.79, "PBEsol": -1.33}, "core's_part_of_a_in_HSE06_MHz": -0.01, "axial_b_MHz": {"HSE06": -0.1, "DD-PBE0": -0.1, "r²SCAN": -0.1, "PBEsol": -0.1}, "principal_values_in_HSE06_MHz": [-0.96, -0.68, -0.66], "axis_of_b_in_HSE06": "0.39 -0.39 0.84", "quadrupole_coupling_eQVzz/h_MHz": {"HSE06": -0.04, "DD-PBE0": -0.04, "r²SCAN": -0.04, "PBEsol": -0.04}}, {"nucleus": "²⁵Mg", "count": 24, "place_Å": "-2.11 0.00 -4.22", "from_the_nearest_atom_with_the_most_spin_Å": 2.91, "neighbours": "6 O at 2.09 to 2.14 Å", "spin_on_each_atom": {"HSE06": 0.001, "DD-PBE0": 0.001, "r²SCAN": 0.001, "PBEsol": 0.001}, "isotropic_a_MHz": {"HSE06": -0.41, "DD-PBE0": -0.36, "r²SCAN": -0.43, "PBEsol": -0.65}, "axial_b_MHz": {"HSE06": -0.05, "DD-PBE0": -0.05, "r²SCAN": -0.05, "PBEsol": -0.05}, "principal_values_in_HSE06_MHz": [-0.51, -0.37, -0.35], "axis_of_b_in_HSE06": "0.23 0.00 0.97", "quadrupole_coupling_eQVzz/h_MHz": {"HSE06": 1.07, "DD-PBE0": 1.07, "r²SCAN": 1.09, "PBEsol": 1.02}, "η_in_HSE06": 0.53}], "agreement_between_methods": {"about": "Each is against HSE06. The overlap is 1 − Σ|s − s′|/Σ(|s| + |s′|) over all atoms, and is 1 where their spins are the same. The counts and the mean are over the shells above that have a principal value of 5 MHz or more in HSE06, and the mean is of the changes' sizes, in the principal value whose axis lies nearest to that of HSE06's largest.", "DD-PBE0": {"overlap_of_the_atoms'_spins": 1.0, "shells_with_the_same_sign_of_a": "2 of 2", "same_strongest_shell": true, "mean_change_in_the_largest_principal_value_percent": 1}, "r²SCAN": {"overlap_of_the_atoms'_spins": 0.98, "shells_with_the_same_sign_of_a": "2 of 2", "same_strongest_shell": true, "mean_change_in_the_largest_principal_value_percent": 6}, "PBEsol": {"overlap_of_the_atoms'_spins": 0.97, "shells_with_the_same_sign_of_a": "2 of 2", "same_strongest_shell": true, "mean_change_in_the_largest_principal_value_percent": 5}}, "host_crystal": {"space_group": "Fm-3m", "primitive_cell_Å": ["2.1019 -2.1019 0.0000", "-2.1019 0.0000 -2.1019", "2.1019 2.1019 0.0000"], "supercell_matrix": [[1, 4, 5], [-1, -2, 3], [3, -2, -1]], "nearest_image_Å": 12.6}, "run_times": ["a rough start in PBEsol or PBEsol+U, an HSE06 relaxation, and the couplings in HSE06 and then in the three other methods, in VASP (159 atoms): 3,921 s on 16 vCPUs (Intel Xeon)."]}